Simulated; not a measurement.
{"formula": "C26H30N4O9", "space_group": "C2", "property": "refractive index and optical absorption", "method": {"name": "r²SCAN+rVV10 by independent particles, moved to HSE06's gap, without excitons, local fields, phonons or spin–orbit coupling", "program": "dft", "known_error": "In our tests on three crystals of molecules or rare-gas atoms the refractive index was 6 to 9% too high, partly because their relaxed cells are denser than the measured ones."}, "notes": ["Local fields, which are strong in a molecule or a molecular ion, would lower the index most along its bonds, and can halve the birefringence, though they hardly changed a carbonate's.", "The onsets rest on HSE06's gap, which is too narrow in such crystals, and leave out excitons, which lower a real edge and so take back much of that error, or reverse it. In our two tests, that gap lay 0.3 and 0.4 eV above the measured edge of absorption.", "Coordinates of k are in the reciprocal axes of the conventional cell.", "The remaining notes are on the crystal's structure and ground state.", "In a crystal of molecules, the gap in r²SCAN+rVV10 was typically 35 to 45% narrower than by G₀W₀ in our tests."], "structure": {"cell": {"a": 25.407, "b": 5.057, "c": 9.843, "beta": 101.3}, "sites": [["C", "4c", 0.0282, 0, 0.7493], ["C", "4c", 0.0448, 0.1706, 0.4258], ["C", "4c", 0.0492, 0.2973, 0.5684], ["C", "4c", 0.0787, 0.3164, 0.3394], ["C", "4c", 0.0867, 1.0149, 0.8217], ["C", "4c", 0.0953, 0.0753, 0.971], ["C", "4c", 0.1267, 0.857, 0.7616], ["C", "4c", 0.1382, 0.7796, 0.1612], ["C", "4c", 0.1435, 0.9858, 0.0703], ["C", "4c", 0.182, 0.6948, 0.258], ["C", "4c", 0.1933, 0.1074, 0.077], ["C", "4c", 0.231, 0.8206, 0.2633], ["C", "4c", 0.2373, 0.0261, 0.1743], ["H", "4c", 0.0048, 0.5833, 0.9259], ["H", "4c", 0.04, 0.5088, 0.5588], ["H", "4c", 0.0583, -0.0354, 0.4395], ["H", "4c", 0.069, 0.527, 0.3355], ["H", "4c", 0.0593, 0.1056, 0.0136], ["H", "4c", 0.071, 0.2408, 0.2339], ["H", "4c", 0.0903, 0.2817, 0.6247], ["H", "4c", 0.0992, 0.688, 0.1553], ["H", "4c", 0.1211, 0.6467, 0.7783], ["H", "4c", 0.1209, 0.2884, 0.386], ["H", "4c", 0.1236, 0.8917, 0.6508], ["H", "4c", 0.167, 0.9137, 0.8137], ["H", "4c", 0.1791, 0.5371, 0.3301], ["H", "4c", 0.1969, 0.2685, 0.0068], ["H", "4c", 0.2238, 0.6186, 0.817], ["O", "2a", 0, 0.4639, 0], ["O", "4c", 0.0032, 0.8464, 0.2104], ["O", "4c", 0.1031, 0.2748, 0.873], ["O", "4c", 0.1817, 0.3703, 0.6199], ["O", "4c", 0.2267, 0.0355, 0.5665], ["N", "4c", 0.0124, 0.1656, 0.642], ["N", "4c", 0.2228, 0.2363, 0.6336]], "relaxed_in": "r²SCAN+rVV10", "starting_structure": "a measured one from the Crystallography Open Database"}, "values": {"refractive_index_at_long_wavelengths": 1.71, "electronic_permittivity": 2.93, "refractive_index_at_589_nm": 1.76, "refractive_index_at_589_nm_by_polarisation": {"at 31° from c": 1.66, "along b": 1.72, "at 42° from a": 1.88}, "birefringence_at_long_wavelengths": 0.173, "birefringence_at_589_nm": 0.218, "abbe_number": 20, "onset_of_direct_absorption_at_1_per_μm_eV": 3.71, "onset_above_band_gap_eV": 0.01, "onset_of_direct_absorption_at_10_per_μm_eV": 4.04, "direct_absorption_at_589_nm_per_μm": 0, "efficiency_of_an_ideal_solar_cell_0.5_μm_thick_by_direct_absorption_percent": 0.5}, "ground_state": {"method": "r²SCAN+rVV10", "program": "dft", "energy_above_hull_meV_per_atom": 307, "magnetic_order": "none"}, "notes_on_the_results": {"notes": ["Every transition is moved up by 1.02 eV, which makes the least direct gap 3.71 eV, as in HSE06. That is also its band gap, to within 0.02 eV.", "The transition across r²SCAN+rVV10's least direct gap, at a point near k = (0.42, 0.46, 0.46), is weak: its Kane energy 2|p|²/m is 0.02 eV, as a mean over polarisations. Several states lie at each end, and the Kane energy is summed over those at one end. The first transition at that point whose mean Kane energy is 1 eV or more lies 1.82 eV higher.", "Some polarisation reaches 1 per μm at 3.71 eV, and at 4.21 eV all of them do, a spread of 0.50 eV. The first polarisation lies at 50° from a and the last at 36° from c, 87° apart.", "Up to 11 eV, the mean ε₂, smoothed by 0.1 eV, has peaks of 3.1 at 4.3 eV, 1.7 at 5.6 eV, 2.8 at 6.3 eV and 1.5 at 9.9 eV.", "The remaining notes are on the crystal's structure and ground state.", "Its volume ends 8% smaller and its cell's b ends 8% shorter than in the measured structure from which it began. The calculation leaves out thermal and zero-point expansion."]}, "run_times": {"this_property": ["HSE06 single point with band energies (69 atoms, 25 k-points, bands at 8 k-points): 74 s on 32 vCPUs (Intel Xeon).", "r²SCAN+rVV10 single point with independent-particle optics (69 atoms, 36 k-points, 261 bands, k·p interpolation between the k-points): 46 s on 16 vCPUs (AMD EPYC).", "r²SCAN+rVV10 single point with independent-particle optics (69 atoms, 36 k-points, 1 k-point for the optics, 94 empty bands): 45 s on 16 vCPUs (AMD EPYC).", "Together these used 64 vCPU-minutes."]}}